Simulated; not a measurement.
{"formula": "NbPdAu", "space_group": "Pnma", "property": "Bader charges", "method": {"name": "r²SCAN, with Bader's analysis of the density", "program": "our DFT code", "known_error": "In our tests on over 100 crystals, our DFT code's and VASP's mean charges of an element differed by 0.01 e in the median, and by about 0.3 e at most, in perchlorates, where our DFT code's match a calculation with all the electrons."}, "notes": ["A Bader charge is not an oxidation state: in a salt it's usually smaller, and in an alloy it also counts how the atoms share the space.", "Our own script averages the atoms' charges, and gives any maximum of the density on a bond between two like atoms of a non-metal or metalloid to those atoms.", "Electrons between the atoms, as in an electride, count as an atom's unless the density has a maximum there.", "The values leave out spin–orbit coupling."], "values": {"mean_charges_e": {"Nb": 1.27, "Pd": -0.5, "Au": -0.76}, "mean_basin_volumes_Å3": {"Nb": 13.6, "Pd": 16.5, "Au": 18.9}}, "structure": {"cell": {"a": 5.706, "b": 4.048, "c": 8.484}, "sites": [["Nb", "4c", 0.1221, 0.25, 0.2459], ["Pd", "4c", 0.1248, 0.25, 0.9149], ["Au", "4c", 0.1282, 0.25, 0.5835]], "relaxed_in": "r²SCAN", "starting_structure": "a calculated one from the Alexandria database"}, "ground_state": {"method": "r²SCAN", "program": "our DFT code", "energy_above_hull_meV_per_atom": 0, "magnetic_order": "none"}, "run_times": {"this_property": ["Our DFT code, r²SCAN single point with Bader charges (12 atoms, 432 k-points): 67 s on 4 vCPUs (Intel Xeon)."]}}